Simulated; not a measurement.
{"formula": "BaMg2Cu", "space_group": "Cmcm", "property": "plasma frequency and Fermi velocity", "method": {"name": "r²SCAN", "program": "The DFT code and BoltzTraP2 26.3.1", "known_error": "In our tests on 28 metals, its plasma frequencies missed the measured ones by 13% in the median and were mostly too high, most of all in the magnets Fe and FeSn, at 1.7 and 2.6 times the measured."}, "notes": ["BoltzTraP2 interpolated the bands from 3042 irreducible k-points. The sums over the Fermi surface are at 300 K, without spin–orbit coupling. The plasma frequency is Drude's, unscreened. All electrons are taken to have one mean free path λ, which isn't calculated. Correlations that make electrons heavier are left out."], "structure": {"cell": {"a": 4.473, "b": 11.79, "c": 8.347}, "sites": [["Ba", "4c", 0, 0.0458, 0.25], ["Mg", "8f", 0, 0.3254, 0.0619], ["Cu", "4c", 0, 0.7714, 0.25]], "relaxed_in": "r²SCAN", "starting_structure": "a calculated one from the Alexandria database"}, "values": {"plasma_frequency_eV": 3.58, "rms_fermi_velocity_1e5_m_per_s": 4.74, "resistivity_times_mean_free_path_1e-16_ohm_m2": 20.1, "lowest_plasma_frequency_eV": 2.52, "highest_plasma_frequency_eV": 4.3, "resistivity_times_mean_free_path_along_best_axis_1e-16_ohm_m2": 14.2, "resistivity_times_mean_free_path_along_worst_axis_1e-16_ohm_m2": 34.3}, "ground_state": {"method": "r²SCAN", "program": "dft", "energy_above_hull_meV_per_atom": 35, "magnetic_order": "none"}, "notes_on_the_results": {"notes": ["The plasma frequency is 4.30 eV along a, 3.69 along c and 2.52 along b, with a root mean square of 3.58. On their own k-mesh, these sums have 0.60 states per eV and atom at the Fermi level.", "The resistivity times λ is 14.2 × 10⁻¹⁶ Ω m² along a, 20.1 along c and 34.3 along b, with a harmonic mean of 20.1."]}, "run_times": {"this_property": ["r²SCAN single point with band energies (8 atoms, 240 k-points, bands at 83 k-points): 24 s on 4 vCPUs (AMD EPYC).", "r²SCAN single point with band energies, 9 runs (8 atoms, 240 k-points): from 9 s (bands at 172 k-points) to 25 s (bands at 1,521 k-points) on 16 vCPUs (AMD EPYC), summing to 2.3 min.", "BoltzTraP2, band interpolation and Boltzmann transport, 5 runs (8 atoms, 6 bands): from 5 s (83 irreducible k-points) to 68 s (3,042 irreducible k-points) on 4 vCPUs (AMD EPYC), summing to 94 s.", "Together these used 44 vCPU-minutes."]}}